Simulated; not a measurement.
{"formula": "MnCu4Sn", "space_group": "F-43m", "property": "electric field gradients and quadrupole couplings", "method": {"name": "r²SCAN", "program": "dft", "known_error": "In our tests on 74 crystals, none a known magnet or with a U, 83 quadrupole couplings lay typically 10% from the measured ones, but small ones can be far off, and in four salts with nearly degenerate d orbitals Fe's Mössbauer splittings were mostly 1.6 to 3 times too large."}, "notes": ["The gradients are for atoms at rest. Vzz is the tensor's principal value of largest size. A coupling is the size of eQVzz/h, for the isotope's tabulated quadrupole moment Q (Stone, IAEA, INDC(NDS)-0833, 2021).", "Spin–orbit coupling is left out, which can move the gradients at and beside Sn. In our tests it moved some heavy elements' by next to nothing, and Bi's in Bi₂Se₃ by over half.", "The gradients are those of the magnetic state, whose order, uneven filling of the orbitals or slight distortion can give a site a gradient or an asymmetry that the structure's symmetry forbids. Where it makes a site's atoms differ, the largest is given. An NQR line leaves out the hyperfine field of that order, which would split it.", "The remaining notes are on the crystal's structure and ground state.", "r²SCAN can give a metal moments that are too large, or that the real one lacks, and can choose the wrong order."], "caution": "Some of these results are doubtful; see the notes after them.", "values": {"sites": {"Mn": {"Vzz_1e21_V_per_m2": -0.18, "asymmetry": 0.0, "isotope": "55Mn", "quadrupole_coupling_size_MHz": 1.47, "highest_NQR_line_MHz": 0.442}, "Cu": {"Vzz_1e21_V_per_m2": -6.59, "asymmetry": 0.0, "Vzz_axis": "along ⟨111⟩", "isotope": "63Cu", "quadrupole_coupling_size_MHz": 35.1, "highest_NQR_line_MHz": 17.5}, "Sn": {"Vzz_1e21_V_per_m2": 0.21, "asymmetry": 0.0}}}, "structure": {"cell": {"a": 6.924}, "sites": [["Mn", "4a", 0, 0, 0], ["Cu", "16e", 0.6256, 0.6256, 0.6256], ["Sn", "4c", 0.25, 0.25, 0.25]], "relaxed_in": "r²SCAN", "starting_structure": "a calculated one from the Materials Project"}, "ground_state": {"method": "r²SCAN", "program": "dft", "energy_above_hull_meV_per_atom": 5, "magnetic_order": "antiferromagnetic"}, "notes_on_the_results": {"notes": ["By Löwdin's projections, Cu's d orbitals hold 9.78 electrons, and dxy + dx²−y² − (dxz + dyz)/2 − dz² is 0.00, with z along the axis of Vzz. These counts move charge from anions to cations, so they compare only between sites with like neighbours, and to about 0.03 electron. A positive imbalance makes Vzz more positive, but uneven p orbitals, which aren't counted, often outweigh it.", "At Mn and Sn, a coarser mesh of k-points may change the gradient by up to a quarter, or by 0.04 × 10²¹ V/m² where it is small.", "The remaining notes are on the crystal's structure and ground state.", "In its magnetic order, a distortion strains the crystal by up to 0.3%, which is averaged out in the structure that is given."]}, "run_times": {"this_property": ["r²SCAN single point with electric field gradients, 2 runs (12 atoms, spin-polarised): 21 s (500 k-points) and 43 s (1,323 k-points) on 16 vCPUs (AMD EPYC).", "r²SCAN single point (12 atoms, 500 k-points, spin-polarised): 47 s on 16 vCPUs (Intel Xeon).", "Together these used 30 vCPU-minutes."]}}